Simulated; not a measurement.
{"formula": "PdVF6", "space_group": "P-1", "property": "refractive index and optical absorption", "method": {"name": "r²SCAN+U by independent particles, moved to HSE06's gap, without excitons, local fields, phonons or spin–orbit coupling", "program": "dft", "known_error": "We have no test on magnets, and in our tests on 54 other crystals with direct gaps over 1.2 eV, it missed the refractive index measured below the gap by 3% on average."}, "notes": ["The onsets share the error of HSE06's gap. In our tests on 44 magnetic insulators of 3d metals, HSE06 missed the measured gap, mostly an edge of absorption, by 0.7 eV on average, and was usually too wide.", "The remaining notes are on the crystal's structure and ground state.", "r²SCAN+U can choose the wrong magnetic order, or give one to a crystal that really has none.", "With a U, an order of the d orbitals can distort a crystal far more than it really does."], "caution": "Some of these results are doubtful; see the notes after them.", "values": {"refractive_index_at_long_wavelengths": 1.8, "electronic_permittivity": 3.23, "refractive_index_at_589_nm": 1.87, "refractive_index_at_589_nm_by_polarisation": {"at 51° from a": 1.82, "at 21° from b": 1.87, "at 15° from c": 1.92}, "birefringence_at_long_wavelengths": 0.065, "birefringence_at_589_nm": 0.093, "abbe_number": 12, "onset_of_direct_absorption_at_1_per_μm_eV": 3.26, "onset_above_band_gap_eV": 0.15, "onset_of_direct_absorption_at_10_per_μm_eV": 3.29, "direct_absorption_at_589_nm_per_μm": 0, "efficiency_of_an_ideal_solar_cell_0.5_μm_thick_by_direct_absorption_percent": 2.3}, "structure": {"cell": {"a": 5.038, "b": 5.049, "c": 5.471, "alpha": 90.14, "beta": 116.81, "gamma": 119.74}, "sites": [["Pd", "1a", 0, 0, 0], ["V", "1g", 0, 0.5, 0.5], ["F", "2i", 0.1359, 0.7163, 0.26], ["F", "2i", 0.1438, 0.8756, 0.722], ["F", "2i", 0.4507, 0.5904, 0.7324]], "relaxed_in": "r²SCAN+U (U = 1 eV on V)", "starting_structure": "a calculated one from the Open Quantum Materials Database"}, "ground_state": {"method": "r²SCAN+U", "program": "dft", "energy_above_hull_meV_per_atom": 0, "magnetic_order": "antiferromagnetic"}, "notes_on_the_results": {"notes": ["Every transition is moved up by 1.90 eV, which makes the least direct gap 3.26 eV, as in HSE06. The band gap in HSE06 is 3.12 eV, and without phonons nothing is absorbed between the two.", "The transition across r²SCAN+U's least direct gap is weak: its Kane energy 2|p|²/m is 0.04 eV, as a mean over polarisations. No transition at that point up to 3.0 eV higher has a mean Kane energy of 1 eV. But absorption is strong just above that gap, so the transition across the least direct gap doesn't describe the edge.", "Some polarisation reaches 1 per μm at 3.26 eV, and at 3.73 eV all of them do, a spread of 0.47 eV. The first polarisation lies at 7° from c and the last nearly perpendicular to the bc plane, 87° apart.", "Up to 10 eV, the mean ε₂, smoothed, has 6 peaks, of which the lowest in energy and the most prominent are 1.3 at 3.4 eV, 4.3 at 4.0 eV, 1.3 at 5.0 eV and 4.1 at 7.3 eV.", "Sunlight (AM1.5G) offers 1.3 mA/cm² above the band gap of 3.12 eV, of which a film 500 nm thick on a mirror, with no reflection at its front, absorbs 0.9 by direct transitions. With only the radiative loss of a perfect absorber with that gap, a film's efficiency would be 2.3%. That is as uncertain as the absorption near the edge.", "The shift exceeds the gap that it corrects, so the strength of the absorption near the edge is uncertain. Where that absorption is strong, the index is uncertain too, even at long wavelengths. In a magnet one shift for all transitions is crude, and those within an ion's own shell, which colour many such crystals, are missing.", "The remaining notes are on the crystal's structure and ground state.", "The crystal's relaxation began in space group R-3 with 8 atoms in the primitive cell, and didn't keep that symmetry.", "Against the structure on which the magnetic orders were first compared, the lowest one's relaxation strains the crystal by up to 1.7% and shifts atoms by up to 0.08 Å.", "The crystal has moments on Pd, which has no U, and in our tests on such compounds the gap in r²SCAN+U was typically a third of HSE06's."]}, "run_times": {"this_property": ["HSE06 single point with band energies (16 atoms, 32 k-points, bands at 1 k-point, spin-polarised): 43 s on 16 vCPUs (AMD EPYC).", "r²SCAN+U single point with independent-particle optics, 2 runs (16 atoms, 192 k-points, spin-polarised): 38 s (1 k-point for the optics, 41 empty bands) and 18 min (66 empty bands) on 16 vCPUs (AMD EPYC).", "Together these used 5.3 vCPU-hours."]}}